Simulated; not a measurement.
{"what": "Modifying a surface, as before an etch: added I, on bare TiN(100)", "coverage": "4 I atoms in the cell, which is 5.6 per nm², or 1/2 for each (1×1) cell of the unreconstructed face", "series": "The coverage changes, through 1, 2, 4, 6 and 8 in the cell.", "method": "Plane-wave PAW DFT in our DFT code, with a smooth cutoff centred on 570 eV, a shifted 4×4 mesh, a dipole correction, and Gaussian smearing of 0.2 eV, extrapolated to zero. Slabs and gases were relaxed in r²SCAN+rVV10. RPBE and rev-vdW-DF2 are single points on the r²SCAN+rVV10 structures and lattice, and of those only rev-vdW-DF2 has dispersion. The cell keeps the untreated lattice, so a modified layer can be strained. Energies have no zero-point, thermal or spin–orbit terms, and none is a barrier. Each slab's energy had a search for lower electronic states, spin-polarised ones included. Each gas is the lowest of a few shapes, in each functional's own lowest spin, which needn't be the measured ground state.", "starting_surface": "Ti₃₂N₃₂, over 71.4 Å². The slab was cut from the bulk crystal, with 4 atomic layers. The lowest 2 are held at the bulk's places.", "search": "Basin hopping with short anneals, on the learned potentials PET-MAD-XS and PET-MAD-S (1.6), which have no spin, tried 7,099 structures, with the added atoms on the surface, in its bonds and beneath it. The lowest structures with other added elements were also tried here, first on a learned potential. The surface's own atoms could move, but none was added or lost. A structure didn't count if a molecule had come off, if two like added atoms had bonded, if one lay among the held atoms, or if it stood over 6 Å above the starting top. DFT calculated 4 of them and relaxed 1, with PET-MAD-S choosing the optimiser's steps. DFT ranked them without spin, apart from the few that had a search for lower states. The lowest in this cell needn't be the real surface's form, nor one that it can reach.", "known_errors": "This surface's values haven't been checked against measurements. On elemental metals, r²SCAN+rVV10 overbound 14 measured adatoms by a mean 12% of their bonds (0.41 eV), and RPBE erred by 5%. Against nine measured enthalpies of reactions among main-group gases, the bare electronic energies were off by a mean 2% (0.16 eV) in r²SCAN+rVV10, 8% in RPBE, 5% in rev-vdW-DF2 and 2% in HSE06. Against four of tungsten's fluorides, which also lack spin–orbit coupling, r²SCAN+rVV10 overbound by a mean 7% (0.9 eV). Removal energies haven't been checked against measurements, and aren't etch rates. They can jump by several eV between coverages, with how well the hole heals. Of about 1,600 whose remaining atoms another calculation also reached, a fifth were over 10% lower with the rest in its lowest known form. RPBE's removal energies can be far below the others'. In one test each on Si, TiN and HfO₂, relaxing the slabs in RPBE at its own volume raised them by 1, 5 and 19% (up to 0.65 eV), which closed under a fifth of that difference. A second search, twice as hard and from another seed, ended over 0.05 eV a cell above or below the first in 3 of 78 plain overlayers, and in 33 of 76 rebuilt layers. Those 33 differed by a median 3% of the mean reaction energy (0.04 eV), and four by over 10%. On the same structures and one k-point, VASP differed from our DFT code by a mean 0.7% in both 173 reaction energies (0.01 eV) and 100 removal energies (0.03 eV). We relaxed six structures on this face again in r²SCAN+rVV10, on a slab with two more free layers. That raised their mean reaction energies by 1 to 5% (0.05 to 0.13 eV), and moved their changes of the work function by at most 4%.", "lowest_structure_in_r²SCAN+rVV10": "The added atoms lie on the surface, and break none of its back bonds.", "reaction_energies_eV (negative is downhill)": [{"reaction": "1/2 I₂(g) → I(surface)", "mean_from_the_starting_surface": {"r²SCAN+rVV10": -1.83, "RPBE": -1.07, "rev-vdW-DF2": -1.58}, "methods_on_its_sign": "they agree", "mean_from_2_to_4_in_the_cell": {"r²SCAN+rVV10": -1.69, "RPBE": -0.83, "rev-vdW-DF2": -1.48}}, {"reaction": "I(g) → I(surface)", "mean_from_the_starting_surface": {"r²SCAN+rVV10": -2.87, "RPBE": -2.07, "rev-vdW-DF2": -2.69}, "methods_on_its_sign": "they agree"}, {"reaction": "HI(g) → I(surface) + 1/2 H₂(g)", "mean_from_the_starting_surface": {"r²SCAN+rVV10": -1.78, "RPBE": -1.04, "rev-vdW-DF2": -1.57}, "methods_on_its_sign": "they agree"}], "taking_off_an_atom": {"about": "The energy to take one atom of the surface into the gas, alone or with ligands from within 5 Å. PET-MAD-S ranked up to 12 unlike atoms that have enough within that reach, mostly with only their own and the nearest others, and DFT relaxed what the easiest of those left behind. That had no further search, so each value is an upper bound on its reaction's energy in this cell. A lone atom was taken from a modified site. Bonds and moves are net changes, since a like atom can drop into the hole. Only these products were tried.", "from_this_surface": [{"leaves_as": "TiI(g)", "its_unpaired_electrons_in_r²SCAN+rVV10": 3, "energy_eV": {"r²SCAN+rVV10": 7.82, "RPBE": 6.4, "rev-vdW-DF2": 8.26}, "methods_on_the_sign": "they agree", "bonds_cut": {"Ti–N": 5}, "its_ligands": "It had 1 of its 1 ligand already.", "atoms_tried": 2, "largest_move_of_the_rest_Å": 0.11}, {"leaves_as": "TiI₄(g)", "its_unpaired_electrons_in_r²SCAN+rVV10": 0, "energy_eV": {"r²SCAN+rVV10": 5.99, "RPBE": 3.05, "rev-vdW-DF2": 5.54}, "methods_on_the_sign": "they agree", "bonds_cut": {"Ti–I": 4, "Ti–N": 5}, "its_ligands": "It had none of its 4 ligands, and took 4 from other atoms.", "atoms_tried": 1, "largest_move_of_the_rest_Å": 0.27}], "from_the_starting_surface": [{"leaves_as": "Ti(g)", "its_unpaired_electrons_in_r²SCAN+rVV10": 4, "energy_eV": {"r²SCAN+rVV10": 8.52, "RPBE": 8.07, "rev-vdW-DF2": 9.17}, "methods_on_the_sign": "they agree", "bonds_cut": {"Ti–N": 5}, "atoms_tried": 1, "largest_move_of_the_rest_Å": 0.13}]}, "the_modified_layer": {"about": "All in r²SCAN+rVV10, as means over each group. For the surface's own atoms, two numbers are the values before and after the modification. Bonds are judged by distance. A back bond joins two of the starting surface's atoms, other than H and terminal groups, and counts as broken once it's 25% longer or another atom has gone into it. ICOHP (more negative for a stronger covalent bond, and not a bond energy) and the bond order ICOBI come from our DFT code's own, still provisional projection, and compare only between bonds of the same elements. Bader's charges are left out where their basins are in doubt. Löwdin's depend on the projection, and show only trends.", "added_atoms": [{"atoms": "4 I, bonded to 1 Ti", "height_over_those_Å": 2.64, "Bader_charge_e": -0.45, "Löwdin_charge_e": -0.2, "I–Ti": {"length_Å": 2.641, "ICOHP_eV": -3.64, "ICOBI": 0.93}}], "lowest_and_highest_added_atom_over_the_starting_top_Å": [2.73, 2.73], "mean_distance_to_the_nearest_like_added_atom_Å": {"I": 4.22}, "the_surface's_atoms": [{"atoms": "4 Ti, bonded to 1 I of the added atoms", "rise_Å": 0.25, "Bader_charge_e": [1.84, 1.92], "change_of_Löwdin_charge_e": 0.01, "back_bonds_an_atom": {"before": 5.0, "kept": 5.0}, "kept_back_bonds": {"to": "N", "length_Å": [2.092, 2.139], "ICOHP_eV": [-3.52, -3.12], "ICOBI": [0.578, 0.496]}}], "broken_back_bonds_in_the_cell": 0}, "levels_eV": {"work_function_before_and_after": {"r²SCAN+rVV10": [2.8, 5.53], "RPBE": [2.63, 5.28], "rev-vdW-DF2": [3.19, 5.53]}, "its_change": {"r²SCAN+rVV10": 2.72, "RPBE": 2.64, "rev-vdW-DF2": 2.35}}, "other_structures": {"others_that_r²SCAN+rVV10_relaxed_to_within_0.01_to_0.2_eV_a_cell": 0}, "structure": {"about": "Relaxed in r²SCAN+rVV10, in Cartesian Å, and without its 32 deepest atoms.", "cell": [[8.449, 0.0, 0.0], [0.0, 8.449, 0.0], [0.0, 0.0, 26.0]], "added": ["I 6.34 6.34 11.12", "I 6.34 2.12 11.12", "I 2.12 6.34 11.12", "I 2.11 2.11 11.12"], "others": ["Ti 6.34 6.34 8.47", "Ti 6.34 2.11 8.47", "Ti 2.11 6.34 8.47", "Ti 2.11 2.11 8.47", "N 4.22 6.34 8.29", "N 2.11 0.00 8.29", "N 4.22 2.11 8.29", "N 6.34 4.22 8.29", "N 2.11 4.22 8.29", "N 0.00 6.34 8.29", "N 6.34 0.00 8.29", "N 0.00 2.11 8.29", "Ti 0.00 4.22 8.25", "Ti 8.45 8.45 8.25", "Ti 4.22 4.22 8.25", "Ti 4.22 0.00 8.25", "N 2.11 2.11 6.26", "N 2.11 6.34 6.26", "N 6.34 6.34 6.26", "N 6.34 2.11 6.26", "N 4.22 4.22 6.25", "N 4.22 0.00 6.25", "N 0.00 4.22 6.25", "N 0.00 0.00 6.25", "Ti 8.45 2.11 6.22", "Ti 6.34 4.22 6.22", "Ti 8.45 6.34 6.22", "Ti 6.34 0.00 6.22", "Ti 2.11 4.22 6.22", "Ti 4.22 6.34 6.22", "Ti 2.11 0.00 6.22", "Ti 4.22 2.11 6.22"]}, "run_times": ["r²SCAN+rVV10 relaxation of the starting surface in our DFT code, with other functionals' single points (64 atoms): 906 s on 16 vCPUs (AMD EPYC).", "r²SCAN+rVV10 relaxations of a gas in our DFT code, with other functionals' single points, 7 runs (1 to 5 atoms): 29 to 2,427 s each on 8 vCPUs (AMD EPYC).", "relaxations with the treatment undone, on the learned potential PET-MAD-S (1.6): 19 s on 32 vCPUs (Intel Xeon).", "r²SCAN+rVV10 relaxations of the surfaces that products leave behind, in our DFT code, with other functionals' single points, 2 runs (63 to 66 atoms): 399 to 1,366 s each on 32 vCPUs (AMD EPYC, Intel Xeon).", "basin hopping on the learned potentials PET-MAD-XS and PET-MAD-S (1.6), 2 runs (68 atoms): 592 to 612 s each on 16 vCPUs (Intel Xeon).", "r²SCAN+rVV10 relaxations of a coverage's candidates in our DFT code, with other functionals' single points (68 atoms): 760 s on 32 vCPUs (AMD EPYC).", "relaxations with a learned potential, and not DFT (68 atoms): 1 s on one shared H100.", "a look for atoms to remove, on the learned potential PET-MAD-S (1.6): 35 s on 32 vCPUs (AMD EPYC 9755)."]}